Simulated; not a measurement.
{"formula": "CuB4O7", "space_group": "Cmcm", "property": "surface energy and band edges", "of": {"face": "(1 0 0)", "termination": "O, with B at 0.83 Å beneath it as cut"}, "method": {"name": "r²SCAN on a slab", "program": "dft", "known_error": "Magnets with a gap are untested, and on ten faces of other crystals ionisation energies were on average 0.8 eV too low in r²SCAN and 0.4 eV off in HSE06, and up to 1.7 and 1.1 too low."}, "notes": ["The slab was started in the crystal's magnetic order, and no other was tried at the face.", "The band edges are the crystal's own, and leave out the face's states in the gap.", "The moments are sizes, for each element's outermost atoms, however deep those lie. Each is within a sphere whose radius is about 0.4 of its atom's shortest bond, so a change in that bond at the face changes the value by that alone.", "The cut isn't flat, but goes round some atoms.", "The cut breaks 12.1 B–O (1.57 Å) bonds per nm², for the two new faces together.", "The slab's atoms weren't shaken in DFT, so any distortion that orders the orbitals at the face may have been missed. In our tests with a U on six faces whose ions have a choice of orbitals, shaking lowered two surface energies, by 12 and 23%.", "The slab is bare and stoichiometric. A learned potential (PET-OMat) chose its cut and starting positions, from which r²SCAN relaxed it, with its middle held. A reconstruction may have been missed.", "The remaining notes are on the crystal's structure and ground state.", "r²SCAN can choose the wrong magnetic order, or give one to a crystal that really has none."], "caution": "The crystal's structure or ground state is in some doubt; see the notes after the results.", "values": {"surface_energy_J_per_m2": 0.79, "ionisation_energy_eV": 9.5, "electron_affinity_eV": 7.61, "gap_at_face_eV": 1.26, "filled_surface_states_above_valence_top_eV": 0.63, "tensile_surface_stress_averaged_over_directions_N_per_m": 2.0, "outer_atoms_move_out_from_slab_middle_A": {"O": 0.07}, "moment_within_spheres_of_topmost_atoms_μB": {"Cu": 0.69}, "their_moment_within_spheres_in_the_crystal_μB": {"Cu": 0.72}}, "structure": {"cell": {"a": 10.8, "b": 6.477, "c": 5.107}, "sites": [["Cu", "4c", 0, 0.2207, 0.25], ["B", "8e", 0.2031, 0, 0], ["B", "8g", 0.1138, 0.6869, 0.25], ["O", "4c", 0, 0.576, 0.25], ["O", "8g", 0.2205, 0.5226, 0.25], ["O", "16h", 0.1269, 0.1833, 0.5202]], "relaxed_in": "r²SCAN", "starting_structure": "a calculated one from the Materials Project", "slab": {"atoms": 144, "thickness_A": 16.2, "surface_cell": {"a": 8.25, "b": 8.25, "gamma": 76.5}}}, "ground_state": {"method": "r²SCAN", "program": "dft", "energy_above_hull_meV_per_atom": 25, "magnetic_order": "antiferromagnetic"}, "notes_on_the_results": {"notes": ["A calculation of the band edges in HSE06 failed.", "The remaining notes are on the crystal's structure and ground state.", "Without a U, the gap in r²SCAN of a compound with moments on an open d shell can be several times too narrow."]}, "run_times": {"this_property": ["The learned potential PET-OMat, first guess at the structure, which DFT may not use (48 atoms): 9 s on 4 vCPUs (Intel Xeon).", "The learned potential PET-OMat, screening and relaxations of candidate slabs, 5 runs: from 11 s (at most 96 atoms) to 14 min (at most 200 atoms, 4 faces) on 16 vCPUs, summing to 27 min.", "r²SCAN relaxation in a fixed cell, 6 runs (spin-polarised, cell with vacuum): from 40 s (96 atoms, 4 k-points, 6 steps) to 4.2 min (192 atoms, 4 k-points, 6 steps) on 16 vCPUs (AMD EPYC), summing to 12 min.", "r²SCAN single point, 12 runs (spin-polarised): from 19 s (48 atoms, 45 k-points) to 4.1 min (288 atoms, 9 k-points, cell with vacuum) on 16 vCPUs (AMD EPYC), summing to 14 min.", "r²SCAN single point with band energies, 4 runs (spin-polarised): from 12 s (48 atoms, 24 k-points, bands at 1 k-point) to 8.4 min (288 atoms, 9 k-points, bands at 14 k-points, cell with vacuum) on 16 vCPUs (AMD EPYC), summing to 15 min.", "HSE06 single point with band energies, 2 runs (48 atoms, 24 k-points, spin-polarised): 2.1 min (bands at 5 k-points) and 3.5 min (bands at 2 k-points) on 16 vCPUs.", "HSE06 single point, unfinished, 2 runs (96 atoms, 4 k-points, spin-polarised, cell with vacuum): 6.0 h each on 16 vCPUs (AMD EPYC).", "HSE06 single point (192 atoms, 4 k-points, spin-polarised, cell with vacuum): 7.2 h on 32 vCPUs (Intel Xeon).", "Together these used 441 vCPU-hours.", "These runs were for 3 cuts of its faces together."]}}